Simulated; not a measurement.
{"formula": "La4ZnSi3", "space_group": "Pmm2", "property": "magnetic ground state among collinear orders", "method": {"name": "r²SCAN", "program": "dft", "known_error": "On metals with no moment on V to Ni or in an f shell in our tests, it told rightly whether a magnet has a net moment or is an antiferromagnet in 4 of 7, gave moments to 7 of 18 that have no magnetic order, and made weak magnets' moments several times too large. Its competing phases and elements may have used any of our builds. Put on one zero, their energies agreed within 0.13 meV per atom in nine of ten, but about one magnetic run in fifty ended in another state."}, "notes": ["The moments are spins alone, and a site's is that within a sphere whose radius is about 0.4 of its atom's shortest bond.", "A label such as La1 counts that element's sites, in the structure's order.", "r²SCAN can give a metal moments that are too large, or that the real one lacks, and can choose the wrong order."], "caution": "Some of these results are doubtful; see the notes after them.", "structure": {"cell": {"a": 4.088, "b": 4.508, "c": 11.492}, "sites": [["La", "1a", 0, 0, 0], ["La", "1b", 0, 0.5, 0.4945], ["La", "1c", 0.5, 0, 0.2822], ["La", "1d", 0.5, 0.5, 0.7835], ["Zn", "1a", 0, 0, 0.7007], ["Si", "1b", 0, 0.5, 0.2056], ["Si", "1c", 0.5, 0, 0.5717], ["Si", "1d", 0.5, 0.5, 0.0766]], "relaxed_in": "r²SCAN", "starting_structure": "a calculated one from the Alexandria database"}, "values": {"magnetic_order": "antiferromagnetic", "kind_of_order_is_decided_in_this_method": false, "net_moment_μB_per_formula_unit": 0.0, "site_moments_μB": {"La1": [0.17, -0.17], "La2": [0.12, -0.12], "La3": [0.18, -0.18], "La4": [0.08, -0.08], "Zn": [0.04, -0.04]}, "list_of_orders": [{"order": "the ground state's order (spins opposed in all of the La1–La3 pairs at 3.83 Å)", "energy_meV_per_magnetic_atom": -9.0}, {"order": "parallel spins with another filling of the orbitals", "energy_meV_per_magnetic_atom": -8.7}, {"order": "parallel spins", "energy_meV_per_magnetic_atom": 0}, {"order": "no moments", "energy_meV_per_magnetic_atom": 41}]}, "ground_state": {"method": "r²SCAN", "program": "dft", "energy_above_hull_meV_per_atom": 34}, "notes_on_the_results": {"notes": ["By their coarse meshes of k-points, the list's energies can be several meV off.", "The magnetic order is undecided, since the lowest states are too close to rank with confidence. One of them has a net moment of 1.8 μB per formula unit, and the values are for another. Spins are opposed in all of the La1–La3 pairs at 3.83 Å and in none of the La2–La3 pairs at 3.90 Å. The spins form (001) layers 2.4 to 5.8 Å apart, three up and three down.", "This is the lowest state found from eight collinear starts. The list's distances and energies, per magnetic atom, are from rougher runs with fewer k-points, on the structure relaxed from parallel spins. With the two compared states relaxed and with the full k-points, this state lies 0.2 meV per magnetic atom below the state that is the list's zero. The atoms that count as magnetic here are 3/4 of the La."]}}